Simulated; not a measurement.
{"formula": "Ag2In2SnS6", "space_group": "C2/m", "property": "elastic stiffness", "method": {"name": "r²SCAN, from the stresses under strains of about 1% with the atoms relaxed, at 0 K", "program": "dft", "known_error": "In our tests of r²SCAN on semiconductors and insulators without moments, the bulk modulus was typically 6% from the measured one (167 crystals), and the shear modulus 4%, mostly too high (57)."}, "notes": ["The constants are the independent ones, in Voigt's notation, with x along a and y in the plane of a and b.", "The first three moduli are a polycrystal's, as Hill's means of Reuss's and Voigt's bounds, and they give the sound speeds and the Debye temperature. The hydrostatic bulk modulus is a single crystal's, in the limit of zero pressure. The minimum conductivity is Cahill's estimate of what vibrations alone would carry in the same solid fully disordered, at high temperature, and isn't the crystal's.", "An elastically stable crystal can still have unstable vibrations.", "The values leave out spin–orbit coupling.", "The remaining notes are on the crystal's structure and ground state.", "r²SCAN puts Cu's and Ag's filled d levels too high, so such a compound's gap is typically 0.6 to 1.1 eV too narrow, and can close."], "caution": "Some of these results are doubtful; see the notes after them.", "values": {"bulk_modulus_GPa": 39.3, "shear_modulus_GPa": 19.5, "young_modulus_GPa": 50.3, "poisson_ratio": 0.29, "elastically_stable": true, "elastic_constants_GPa": {"C11": 107, "C12": 37.2, "C13": 34.3, "C22": 118, "C23": 25.9, "C33": 80.4, "C44": 14.8, "C55": 13.1, "C66": 35.5, "C15": -15.6, "C25": -7.8, "C35": -25.7, "C46": -2.7}, "density_g_per_cm3": 5.21, "hydrostatic_bulk_modulus_GPa": 22.9, "bulk_modulus_bounds_GPa": [22.9, 55.6], "shear_modulus_bounds_GPa": [12.5, 26.5], "universal_anisotropy_index": 7.0, "bulk_over_shear_modulus": 2.01, "young_moduli_along_x_y_z_GPa": [81.7, 101, 29.0], "linear_compressibilities_along_x_y_z_per_TPa": [8.81, 3.77, 30.9], "longitudinal_sound_speed_km_per_s": 3.54, "transverse_sound_speed_km_per_s": 1.94, "mean_sound_speed_km_per_s": 2.16, "debye_temperature_K": 230, "minimum_lattice_thermal_conductivity_W_per_m_K": 0.53}, "structure": {"cell": {"a": 6.552, "b": 11.234, "c": 6.739, "beta": 103.41}, "sites": [["Ag", "4g", 0, 0.1507, 0], ["In", "4h", 0, 0.3324, 0.5], ["Sn", "2c", 0, 0, 0.5], ["S", "4i", 0.2732, 0, 0.2817], ["S", "8j", 0.2089, 0.1655, 0.7274]], "relaxed_in": "r²SCAN", "starting_structure": "a calculated one from the Alexandria database"}, "ground_state": {"method": "r²SCAN", "program": "dft", "energy_above_hull_meV_per_atom": 36, "magnetic_order": "none"}, "notes_on_the_results": {"notes": ["The crystal is so anisotropic that its polycrystal's moduli are only a rough guide."]}, "run_times": {"this_property": ["r²SCAN relaxation in a fixed cell for the elastic constants, 9 runs (11 atoms, 84 k-points): from 10 s (4 steps) to 21 s (5 steps) on 16 vCPUs (AMD EPYC), summing to 2.2 min."]}}